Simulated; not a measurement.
{"property": "hyperfine couplings of a paramagnetic defect, as ESR and ENDOR would see them", "host": "zinc-blende GaP", "formula": "GaP", "defect": "Mn on a site of Ga", "symbol": "Mn_Ga", "charge": -1, "spin_S": "5/2", "method": "Every coupling is calculated by DFT, and not measured, in the plane-wave PAW program VASP 6.6.1 (a patched build), with the tensors as in Szász, Hornos, Marsman and Gali (Phys. Rev. B 88, 075202). Each is under its method's name: the screened hybrid HSE06; DD-PBE0, an unscreened hybrid with a share of 1/ε∞ = 0.107 of exact exchange (with ε∞ from r²SCAN in our DFT code); the meta-GGA r²SCAN; or the GGA PBEsol. With less exact exchange a trapped carrier tends to spread further. The cell has 216 sites, on r²SCAN's lattice from our DFT code, with one mean-value k-point, a cutoff of 400 eV and the PAW files Ga_GW, Mn_pv and P_GW. The starting structure and the spin came from an earlier search over sites, shapes and spins, in r²SCAN and HSE06 in our DFT code. HSE06 relaxed it at that spin, aiming at forces under 0.05 eV/Å. Each method was then made self-consistent at that one structure and spin, from HSE06's orbitals. To show the one k-point's error, which is probably smaller in the hybrids, PBEsol was also run on a 2×2×2 Monkhorst–Pack mesh. The contact term includes VASP's perturbative term for the core's polarisation at Mn, which VASP finds with a GGA's potential in every method. It leaves out the frozen core's polarisation at Ga and P. No quadrupole coupling is given for Ga, as the field gradient there depends too much on the PAW file or on spin–orbit coupling. No zero-field splitting is given, since this method can't give one for spins on heavier atoms or on separate anions. The calculation is scalar-relativistic, with no spin–orbit coupling, and so has no g shift and no orbital term. It has no vibrations either. Nuclear spins, moments and abundances are from EasySpin's table, after Stone (IAEA INDC(NDS)-0658 and 0650).", "lab_check": "For transition-metal guests' own nuclei, the method missed its check against 28 measured couplings: HSE06's median error in a coupling's size was 39%, with 8 within 30%. DD-PBE0's was 39%, r²SCAN's 51% and PBEsol's 48%. Even the 16 d³ and d⁵ ions of V to Fe, which have little orbital moment, were all too small in size in HSE06, by 30 to 57%. The 5 d⁷ and d⁸ ions of Co, Ni and Cu, whose orbital term is left out, were all too large, by 15 to 216%. For nuclei other than transition-metal guests' own, the method passed its check against 73 measured couplings of 45 centres: HSE06's median error in a coupling's size was 7%, with 65 within 30%. DD-PBE0's was 7%, r²SCAN's 10% and PBEsol's 19%. HSE06's median error in 16 measured quadrupole couplings' sizes was 8%, and 58 of 71 centres had the point group of their source's model. Signs weren't checked, and many of the measured values were read from abstracts or from others' tables. Another 8 measured centres have no finished calculation.", "known_error": "In tests in HSE06 on a few centres, the largest coupling of the atom with the most spin changed by up to 7% in a cell twice as large (5 centres, in SiC, AlN, Si₃N₄ and HfO₂), by up to 3% with a higher cutoff and finer grids (9 centres), and by under 1% when relaxed further (10). In the first two of those tests, weaker couplings changed by up to 11% and 6%. All of those were at the Γ point. For five more centres in smaller cells of InGaZnO₄, In₂O₃ and ZnO, three of them at a mean-value point, the higher cutoff and finer grids changed none by over 4%. In narrower gaps the spin reaches further, and the errors are larger: for Se⁺ in Si, in PBEsol, 512 sites on a mesh changed the nearest Si's coupling by about 20%, and a weaker one by over a factor of two. Each PAW file was tested on a few small radicals or free ions, against all-electron X2C in PySCF in the same functional, with the coupling's operator by our own code. Each isotope below has VASP's error in a for the worst test with s-like spin, and for the worst with pure p or d spin, whose a comes from polarisation alone, where there was such a test. Those errors are percentages of the all-electron HSE06 value, and a positive one lies on the side away from zero. With p or d spin, much of r²SCAN's and PBEsol's difference from HSE06 in a is this error in the core's treatment, so b and the atoms' spins compare the functionals more fairly. The field gradients weren't tested in that way. Quadrupole couplings of B, Zn, Ga, Ge and In may be somewhat off. Searching 47 defects again, with three times the random moves, found a state that was over 0.1 eV lower at 5 of their 154 stable charges (3%), all in oxides.", "definitions": "Couplings are for H = S·A·I, with the state's whole spin S, and include the sign of the isotope's magnetic moment. The isotropic part a is the contact term. The axial part b is half of the dipolar principal value of largest size, so an axial tensor has a + 2b along its axis and a − b across it. At g = 2, 28.0 MHz splits a line by 1 mT. Vzz is the electric field gradient's principal value of largest size, and η is |Vxx − Vyy|/|Vzz|. In the methods other than HSE06, b and Vzz are from the principal values whose axes lie nearest to HSE06's. An atom's spin is the net spin, in electrons, of all the space that is nearer to it than to any other atom, so a vacancy's is shared among its neighbours. The parts by angular momentum are those within its PAW sphere, which misses much of a diffuse orbital and can take in some of a neighbour's. Places are in Å from the defect's middle. They and the axes are in the Cartesian frame of the primitive cell below. A small v is a vacancy.", "notes": ["Spin lies in the d shell of Mn. Except in high-spin d⁵ and octahedral d³, the missing orbital term can change its couplings by up to a factor of three, or even their sign."], "structure_in_HSE06": {"in_words": "One Mn lies on a 4-fold site of Ga, with 4 P at 2.42 Å.", "atoms_as_element_x_y_z_spin": ["Mn 0.00 0.00 0.00 4.63", "P 1.40 1.40 1.39 0.02", "P -1.40 -1.40 1.39 0.02", "P 1.39 -1.40 -1.40 0.02", "P -1.40 1.40 -1.40 0.02"]}, "spin_on_all_atoms_by_element": {"HSE06": {"Ga": 0.17, "Mn": 4.63, "P": 0.2}, "DD-PBE0": {"Ga": 0.21, "Mn": 4.48, "P": 0.31}, "r²SCAN": {"Ga": 0.21, "Mn": 4.49, "P": 0.3}, "PBEsol": {"Ga": 0.27, "Mn": 4.29, "P": 0.45}, "PBEsol on the mesh": {"Ga": 0.27, "Mn": 4.29, "P": 0.44}}, "isotopes": {"⁵⁵Mn": {"I": "5/2", "γ/2π_MHz/T": 10.529, "Q_barn": 0.33, "natural_abundance_percent": 100.0, "tests_on_radicals": {"with pure d spin": {"all_electron_a_in_HSE06_MHz": -291, "VASP's_error_percent": {"HSE06": -9, "r²SCAN": 13, "PBEsol": 0}}}}, "⁶⁹Ga": {"I": "3/2", "γ/2π_MHz/T": 10.248, "Q_barn": 0.171, "natural_abundance_percent": 60.108, "tests_on_radicals": {"with s-like spin": {"all_electron_a_in_HSE06_MHz": 1783, "VASP's_error_percent": {"HSE06": 1, "r²SCAN": -4, "PBEsol": 1}}, "with pure p spin": {"all_electron_a_in_HSE06_MHz": -310, "VASP's_error_percent": {"HSE06": 6, "r²SCAN": 39, "PBEsol": 2}}, "VASP's_error_in_b_in_HSE06_percent": 3}}, "³¹P": {"I": "1/2", "γ/2π_MHz/T": 17.251, "natural_abundance_percent": 100.0, "tests_on_radicals": {"with s-like spin": {"all_electron_a_in_HSE06_MHz": 1159, "VASP's_error_percent": {"HSE06": 2, "r²SCAN": -4, "PBEsol": 3}}, "with pure p spin": {"all_electron_a_in_HSE06_MHz": 131, "VASP's_error_percent": {"HSE06": 14, "r²SCAN": -21, "PBEsol": 31}}, "VASP's_error_in_b_in_HSE06_percent": -1}}}, "about_the_shells": "No symmetry was imposed on the runs. The approximate point group has those of the crystal's operations that keep the nearby atoms within 0.07 Å (0.2 Å in a flexible network, if its bonds match), and the main spins and their couplings within 15%, in HSE06 or on a mesh if one was run. Spins and tensors are averaged over it, since the supercell and its k-point often have less symmetry than the defect. Where they split like nuclei by more than that, the group found is too low. A shell is the nuclei of one element that lie about as far from the defect's middle and whose principal values match within about 5% of the largest, by symmetry or by chance. Its values are their mean, and its place, neighbours and axis are those of one of them. Only the defect's own atoms, those with the most spin and the most strongly coupled are given, and none that lies nearly as close to the defect's image in the next cell. The values are for one frozen structure, whose spin can be gathered on fewer atoms than ESR finds. A real centre that hops or tunnels between like distortions shows their average, and one on another of the host's sites may differ.", "approximate_point_group": "Td", "shells": [{"nucleus": "⁵⁵Mn", "count": 1, "role": "the defect's own and the one with the most spin in HSE06", "place_Å": "0.00 0.00 0.00", "neighbours": "4 P at 2.42 Å", "spin_on_each_atom": {"HSE06": 4.629, "DD-PBE0": 4.481, "r²SCAN": 4.488, "PBEsol": 4.288, "PBEsol on the mesh": 4.288}, "spin_in_its_sphere_in_HSE06": {"s": 0.036, "p": 0.071, "d": 4.22}, "isotropic_a_MHz": {"HSE06": -74.3, "DD-PBE0": -63.4, "r²SCAN": -30.5, "PBEsol": -52.5, "PBEsol on the mesh": -52.5}, "core's_part_of_a_in_HSE06_MHz": -221, "axial_b_MHz": {"HSE06": 0.0, "DD-PBE0": 0.0, "r²SCAN": 0.0, "PBEsol": 0.0, "PBEsol on the mesh": 0.0}, "principal_values_in_HSE06_MHz": [-74.3, -74.3, -74.3], "quadrupole_coupling_eQVzz/h_MHz": {"HSE06": 0.0, "DD-PBE0": 0.0, "r²SCAN": 0.0, "PBEsol": 0.0, "PBEsol on the mesh": 0.0}}, {"nucleus": "⁶⁹Ga", "count": 12, "place_Å": "2.73 -0.03 -2.73", "from_the_nearest_atom_with_the_most_spin_Å": 3.86, "neighbours": "4 P at 2.33 to 2.37 Å", "spin_on_each_atom": {"HSE06": 0.012, "DD-PBE0": 0.015, "r²SCAN": 0.015, "PBEsol": 0.018, "PBEsol on the mesh": 0.018}, "spin_in_its_sphere_in_HSE06": {"s": 0.004, "p": 0.006, "d": 0.002}, "isotropic_a_MHz": {"HSE06": 12.1, "DD-PBE0": 14.3, "r²SCAN": 14.8, "PBEsol": 16.9, "PBEsol on the mesh": 17.0}, "axial_b_MHz": {"HSE06": 0.65, "DD-PBE0": 0.7, "r²SCAN": 0.74, "PBEsol": 0.76, "PBEsol on the mesh": 0.76}, "principal_values_in_HSE06_MHz": [13.4, 11.6, 11.3], "axis_of_b_in_HSE06": "-0.60 -0.52 0.60"}, {"nucleus": "³¹P", "count": 12, "place_Å": "4.10 -1.36 -4.11", "from_the_nearest_atom_with_the_most_spin_Å": 5.96, "neighbours": "4 Ga at 2.35 to 2.36 Å", "spin_on_each_atom": {"HSE06": 0.007, "DD-PBE0": 0.009, "r²SCAN": 0.009, "PBEsol": 0.011, "PBEsol on the mesh": 0.011}, "spin_in_its_sphere_in_HSE06": {"s": 0.001, "p": 0.003}, "isotropic_a_MHz": {"HSE06": 3.95, "DD-PBE0": 4.93, "r²SCAN": 5.37, "PBEsol": 6.43, "PBEsol on the mesh": 6.45}, "axial_b_MHz": {"HSE06": 0.54, "DD-PBE0": 0.67, "r²SCAN": 0.67, "PBEsol": 0.82, "PBEsol on the mesh": 0.82}, "principal_values_in_HSE06_MHz": [5.03, 3.45, 3.38], "axis_of_b_in_HSE06": "-0.63 0.44 0.63"}, {"nucleus": "³¹P", "count": 4, "place_Å": "-1.40 -1.40 1.39", "from_the_nearest_atom_with_the_most_spin_Å": 2.42, "neighbours": "3 Ga at 2.33 Å and 1 Mn at 2.42 Å", "spin_on_each_atom": {"HSE06": 0.023, "DD-PBE0": 0.041, "r²SCAN": 0.039, "PBEsol": 0.062, "PBEsol on the mesh": 0.062}, "spin_in_its_sphere_in_HSE06": {"s": -0.002, "p": -0.015, "d": 0.008}, "isotropic_a_MHz": {"HSE06": -3.31, "DD-PBE0": -0.81, "r²SCAN": -0.5, "PBEsol": -0.93, "PBEsol on the mesh": -0.93}, "axial_b_MHz": {"HSE06": 0.33, "DD-PBE0": 0.98, "r²SCAN": 0.98, "PBEsol": 1.6, "PBEsol on the mesh": 1.59}, "principal_values_in_HSE06_MHz": [-3.65, -3.65, -2.65], "axis_of_b_in_HSE06": "-0.58 -0.58 0.58"}, {"nucleus": "⁶⁹Ga", "count": 12, "place_Å": "5.46 0.00 5.46", "from_the_nearest_atom_with_the_most_spin_Å": 7.72, "neighbours": "4 P at 2.35 to 2.36 Å", "spin_on_each_atom": {"HSE06": 0.001, "DD-PBE0": 0.002, "r²SCAN": 0.002, "PBEsol": 0.003, "PBEsol on the mesh": 0.003}, "spin_in_its_sphere_in_HSE06": {"p": 0.001}, "isotropic_a_MHz": {"HSE06": 1.25, "DD-PBE0": 1.69, "r²SCAN": 1.7, "PBEsol": 2.27, "PBEsol on the mesh": 2.28}, "axial_b_MHz": {"HSE06": 0.07, "DD-PBE0": 0.09, "r²SCAN": 0.1, "PBEsol": 0.12, "PBEsol on the mesh": 0.12}, "principal_values_in_HSE06_MHz": [1.4, 1.18, 1.18], "axis_of_b_in_HSE06": "-0.57 0.60 -0.57"}, {"nucleus": "³¹P", "count": 12, "place_Å": "6.82 -1.37 -6.82", "from_the_nearest_atom_with_the_most_spin_Å": 9.74, "neighbours": "4 Ga at 2.36 Å", "spin_on_each_atom": {"HSE06": 0.001, "DD-PBE0": 0.002, "r²SCAN": 0.002, "PBEsol": 0.002, "PBEsol on the mesh": 0.002}, "isotropic_a_MHz": {"HSE06": 0.65, "DD-PBE0": 0.88, "r²SCAN": 0.99, "PBEsol": 1.28, "PBEsol on the mesh": 1.25}, "axial_b_MHz": {"HSE06": 0.08, "DD-PBE0": 0.1, "r²SCAN": 0.11, "PBEsol": 0.14, "PBEsol on the mesh": 0.14}, "principal_values_in_HSE06_MHz": [0.8, 0.6, 0.54], "axis_of_b_in_HSE06": "-0.68 0.28 0.68"}, {"nucleus": "³¹P", "count": 12, "place_Å": "4.08 -1.36 1.36", "from_the_nearest_atom_with_the_most_spin_Å": 4.51, "neighbours": "4 Ga at 2.36 to 2.37 Å", "spin_on_each_atom": {"HSE06": 0.001, "DD-PBE0": 0.001, "r²SCAN": 0.001, "PBEsol": 0.002, "PBEsol on the mesh": 0.002}, "isotropic_a_MHz": {"HSE06": -0.14, "DD-PBE0": -0.12, "r²SCAN": -0.16, "PBEsol": -0.13, "PBEsol on the mesh": -0.13}, "axial_b_MHz": {"HSE06": 0.28, "DD-PBE0": 0.27, "r²SCAN": 0.27, "PBEsol": 0.25, "PBEsol on the mesh": 0.25}, "principal_values_in_HSE06_MHz": [-0.53, 0.42, -0.33], "axis_of_b_in_HSE06": "0.91 -0.30 0.30"}, {"nucleus": "⁶⁹Ga", "count": 6, "place_Å": "0.00 0.00 5.44", "from_the_nearest_atom_with_the_most_spin_Å": 5.44, "neighbours": "4 P at 2.36 to 2.37 Å", "spin_on_each_atom": {"HSE06": 0.0, "DD-PBE0": 0.0, "r²SCAN": 0.0, "PBEsol": 0.0, "PBEsol on the mesh": 0.0}, "isotropic_a_MHz": {"HSE06": 0.26, "DD-PBE0": 0.33, "r²SCAN": 0.36, "PBEsol": 0.45, "PBEsol on the mesh": 0.44}, "axial_b_MHz": {"HSE06": 0.12, "DD-PBE0": 0.12, "r²SCAN": 0.12, "PBEsol": 0.12, "PBEsol on the mesh": 0.12}, "principal_values_in_HSE06_MHz": [0.51, 0.14, 0.14], "axis_of_b_in_HSE06": "0.00 0.00 1.00"}], "agreement_between_methods": {"about": "Each is against HSE06. The overlap is 1 − Σ|s − s′|/Σ(|s| + |s′|) over all atoms, and is 1 where their spins are the same. The counts and the mean are over the shells above that have a principal value of 5 MHz or more in HSE06, and the mean is of the changes' sizes, in the principal value whose axis lies nearest to that of HSE06's largest.", "DD-PBE0": {"overlap_of_the_atoms'_spins": 0.97, "shells_with_the_same_sign_of_a": "3 of 3", "same_strongest_shell": true, "mean_change_in_the_largest_principal_value_percent": 19}, "r²SCAN": {"overlap_of_the_atoms'_spins": 0.97, "shells_with_the_same_sign_of_a": "3 of 3", "same_strongest_shell": true, "mean_change_in_the_largest_principal_value_percent": 38}, "PBEsol": {"overlap_of_the_atoms'_spins": 0.93, "shells_with_the_same_sign_of_a": "3 of 3", "same_strongest_shell": true, "mean_change_in_the_largest_principal_value_percent": 43}}, "host_crystal": {"space_group": "F-43m", "primitive_cell_Å": ["2.7260 -2.7260 0.0000", "-2.7260 0.0000 -2.7260", "2.7260 2.7260 0.0000"], "supercell_matrix": [[-3, -6, -3], [-3, 0, 3], [-3, 0, -3]], "nearest_image_Å": 16.4}, "run_times": ["a rough start in PBEsol or PBEsol+U, an HSE06 relaxation, and the couplings in HSE06 and then in the three other methods, and in PBEsol on a mesh, in VASP (216 atoms): 13,342 s on 32 vCPUs (Intel Xeon)."]}